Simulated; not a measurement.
{"formula": "BiO2", "space_group": "I4/m", "property": "orbital make-up of the electronic states", "method": {"name": "r²SCAN, with Löwdin's projections of the states", "program": "our DFT code", "known_error": "In our tests on 61 crystals, our DFT code and VASP agreed within 0.05 eV on a centre and 1 point on a share nine times in ten, but another choice of orbitals often changes a share by 10 to 60% of itself, and typically moves a centre by 0.1 eV, or by 0.3 for an early metal's d and 0.7 for a metal's p."}, "notes": ["Our DFT code projects the states on free atoms' orbitals, made orthogonal by Löwdin's method, and our own script averages over energy, so counts and shares are approximate.", "A shell's centre is the mean energy of the middle 80% of its filled states, over all its element's atoms, and its marks are the means around their 10% and 90% points. Its count includes its share of the bonds, so a formally empty shell has one too.", "What a shell has below the lowest energy that is counted, as in the 2s bands of N, O and F, is left out, so its count can be short.", "Energies are from the Fermi level, and states are counted down to −12 eV, or −17 for Bi 6s. A shell may have gaps between its marks, so its centre is a mean and needn't be a level. Weight in a distant band can pull a mark far out, and the centre too.", "Densities of states are of both spins, and are converged to about 5%, except beside narrow peaks and in dips. Those at the Fermi level are averaged over about 0.1 eV, so beside a steep edge they take in its tail.", "The rest of the states lies in shells that aren't named, such as most elements' outer s, or in no orbital, as between the atoms.", "These states are calculated without spin–orbit coupling, which would split Bi 6p."], "caution": "The crystal's structure or ground state is in some doubt; see the notes after the results.", "values": {"filled_shells": {"Bi 6s": {"electrons_per_atom": 1.5, "centre_eV": -9.29, "lower_mark_eV": -11.0, "upper_mark_eV": -1.3}, "Bi 6p": {"electrons_per_atom": 1.2, "centre_eV": -4.85, "lower_mark_eV": -5.9, "upper_mark_eV": -3.1}, "O 2p": {"electrons_per_atom": 4.9, "centre_eV": -3.4, "lower_mark_eV": -6.5, "upper_mark_eV": -1.7}}, "states_at_the_fermi_level_per_eV_per_atom": 0.42, "mean_states_per_eV_per_atom_in_ranges_from_the_fermi_level": {"−1.5 to 0 eV": 0.2, "−0.3 to 0 eV": 0.35, "0 to 0.3 eV": 0.51, "0 to 1.5 eV": 0.22}, "shares_at_the_fermi_level_percent": {"O 2p": 67, "Bi 6s": 26, "Bi 6p": 3, "the rest": 4}, "states_at_the_fermi_level_per_eV_per_atom_of_its_element": {"Bi 6s": 0.33, "Bi 6p": 0.043, "O 2p": 0.43}}, "structure": {"cell": {"a": 11.593, "c": 3.546}, "sites": [["Bi", "8h", 0.1571, 0.3448, 0], ["O", "8h", 0.0319, 0.665, 0], ["O", "8h", 0.2729, 0.6623, 0]], "relaxed_in": "r²SCAN", "starting_structure": "a calculated one from the Materials Project"}, "ground_state": {"method": "r²SCAN", "program": "our DFT code", "energy_above_hull_meV_per_atom": 198, "magnetic_order": "none"}, "notes_on_the_results": {"notes": ["Within 1.5 eV of the Fermi level the density of states, per eV and atom and averaged over about 0.1 eV, is highest (0.55) at +0.25 eV. It stays above half of that from −0.42 to +0.68 eV. Within 1.5 eV of the Fermi level it is lowest (0.000) at the upper end of that range.", "The remaining notes are on the crystal's structure and ground state.", "Another structure of this formula, a measured one (COD 9009765) in space group C2/c, lies 198 meV per atom below the crystal.", "By the formula's charges, its Bi has a partly filled s shell, so in the real crystal those ions may split into two valences and open a gap. In our tests BaBiO₃, SrBiO₃ and BiO₂ were metals with one Bi site, but had gaps in lower forms with two."]}, "run_times": {"this_property": ["Our DFT code, r²SCAN single point with density of states (12 atoms, 11×11×11 k-mesh, 19×19×19 k-mesh for the density of states): 1.7 min on 16 vCPUs (AMD EPYC)."]}}